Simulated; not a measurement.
{"formula": "MgAs2", "space_group": "I4_122", "property": "point defect", "of": {"defect": "Te on As's site"}, "method": {"name": "HSE06 supercell at one k-point, with the atoms held where r²SCAN left them after a search in PBEsol, and corrected for its size", "program": "VASP 6.6.1, with our DFT code for the band gap and the permittivities, and pydefect 0.10.1 for the correction"}, "notes": ["Charges from +1 to −3 were calculated, in a supercell of 48 atoms whose images lie 11.2 Å apart. There, at one mean-value k-point, away from Γ, VASP relaxed 20 defect structures with PBEsol, and then, with r²SCAN, the best at each charge that the defect held. A relaxation stops, often at its first step in the second functional, once it is predicted to gain under 4 meV more in the first or 8 meV in the second, and that gain is counted. One that runs out of steps may have up to 50 meV left. The size correction (after Kumagai and Oba) uses a static permittivity of 12.4 to 14.0 by axis.", "Only the nearest neighbours are listed, so longer bonds may be left out.", "A shallow level's depth isn't the hybrid's own, since the model takes its mass and permittivity from the study in r²SCAN.", "The remaining notes are on the crystal's structure and ground state.", "The gap in r²SCAN is typically 20 to 30% too narrow, by our tests."], "caution": "The crystal's structure or ground state is in some doubt; see the notes after the results.", "structure": {"cell": {"a": 7.945, "c": 4.602}, "sites": [["Mg", "4a", 0, 0, 0], ["As", "8f", 0.4432, 0.25, 0.125]], "relaxed_in": "r²SCAN", "starting_structure": "a calculated one from the Alexandria database"}, "values": {"host_band_gap_eV": 1.49, "stable_charges": [1, 0], "transition_levels": [{"charges": "+1/0", "above_valence_band_eV": 1.47, "below_conduction_band_eV": 0.01, "kind": "shallow donor"}]}, "ground_state": {"method": "r²SCAN", "program": "our DFT code", "energy_above_hull_meV_per_atom": 46, "magnetic_order": "none"}, "notes_on_the_results": {"notes": ["VASP then ran HSE06 on three of the defect's structures and on the perfect cell, with the atoms held. Those are the states that were stable in r²SCAN or might become so, and the hybrid hasn't tested any other charge. The valence-band top is the perfect cell's highest level, moved by r²SCAN's step from its k-point to the true top, and the gap of 1.5 eV is HSE06's by our DFT code.", "As the Fermi level rises through the gap, the defect's charge goes from +1 to 0. (+1/0) is shallow: no deeper state of its electron was found, and a hydrogen-like model with a calculated band mass of 0.18 free-electron masses binds it by roughly 0.015 eV. No negative state was found to be stable in the gap (though the crossing (+1/−1) lies only 0.03 eV inside the conduction band).", "Counting from the valence-band top, the study from r²SCAN's energies, in the same gap, has (+1/0) at 1.36 eV.", "At a charge of +1, it has 2 As at 2.64 Å and 2 Mg at 2.93 Å, where As had 2 As at 2.46 Å and 2 Mg at 2.67 Å.", "The remaining notes are on the crystal's structure and ground state.", "Only estimates put some other structures of this formula higher, so one may still be lower. They rest on stored DFT results in our DFT code's r²SCAN+rVV10, shifted by a fit to the scale of our DFT code's r²SCAN. Only the shift depends on structures that a learned potential relaxed."], "on_the_method": {"known_error": "Twenty donors' levels were 0.13 eV from measured ones on average, but the eight deeper than 0.1 eV were 0.3 off and the worst 1.2."}}, "run_times": {"this_property": ["Our DFT code, r²SCAN single point (6 atoms, 81 k-points): 4 s on 4 vCPUs (AMD EPYC 9R45).", "Our DFT code, HSE06 single point with band energies (6 atoms, 6×6×6 k-mesh, bands at 2 k-points): 69 s on 16 vCPUs (Intel Xeon).", "Our DFT code, r²SCAN single point with band energies (6 atoms, 192 k-points, bands at 4 k-points): 9 s on 4 vCPUs (Intel Xeon 6975P-C).", "Our DFT code, r²SCAN DFPT Γ-point phonons, permittivity and Born charges with their ground state (6 atoms, 160 k-points, 640-point k-mesh for the density and further k-points of its own for the field's response): 35 s on 16 vCPUs (AMD EPYC).", "pydefect, finite-size charge corrections, 24 runs: 2 to 3 s each on 4 vCPUs (AMD EPYC), summing to 54 s.", "Its runs, timed or not, include those on the perfect crystal, and the semilocal search for the defect's structures."]}}